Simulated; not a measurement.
{"formula": "Cu6SnWSe8", "space_group": "F-43m", "property": "point defect", "of": {"defect": "Sn on Cu's site"}, "method": {"name": "HSE06 supercell at one k-point, with the atoms held where r²SCAN left them after a search in PBEsol, and corrected for its size", "program": "VASP 6.6.1, with our DFT code for the band gap and the permittivities, and pydefect 0.10.1 for the correction"}, "notes": ["Charges from +3 to +1 were calculated, in a supercell of 64 atoms whose images lie 11.3 Å apart. There, at one mean-value k-point, away from Γ, VASP relaxed twelve defect structures with PBEsol, and then, with r²SCAN, the best at each charge that the defect held. A relaxation stops, often at its first step in the second functional, once it is predicted to gain under 4 meV more in the first or 8 meV in the second, and that gain is counted. One that runs out of steps may have up to 50 meV left. The size correction (after Kumagai and Oba) uses a static permittivity of 9.5, from our DFT code's perturbation theory with r²SCAN. That functional gives this crystal a direct gap of only 0.38 eV, so the permittivity is a rough one, from a coarse k-mesh that avoids the points of high symmetry.", "Only the nearest neighbours are listed, so longer bonds may be left out.", "A shallow level's depth isn't the hybrid's own, since the model takes its mass and permittivity from the study in r²SCAN.", "The remaining notes are on the crystal's structure and ground state.", "r²SCAN puts Cu's and Ag's filled d levels too high, so such a compound's gap is typically 0.6 to 1.1 eV too narrow, and can close."], "caution": "Some of these results are doubtful; see the notes after them.", "structure": {"cell": {"a": 11.293}, "sites": [["Cu", "24f", 0.2468, 0, 0], ["Sn", "4c", 0.25, 0.25, 0.25], ["W", "4a", 0, 0, 0], ["Se", "16e", 0.3816, 0.3816, 0.3816], ["Se", "16e", 0.8775, 0.8775, 0.8775]], "relaxed_in": "r²SCAN", "starting_structure": "a calculated one from the Open Quantum Materials Database"}, "values": {"host_band_gap_eV": 1.05, "stable_charges": [1, 0], "further_charges_may_be_stable": true, "transition_levels": [{"charges": "+1/0", "above_valence_band_eV": 1.03, "below_conduction_band_eV": 0.02, "kind": "shallow donor"}]}, "ground_state": {"method": "r²SCAN", "program": "our DFT code", "energy_above_hull_meV_per_atom": 0, "magnetic_order": "none"}, "notes_on_the_results": {"notes": ["VASP then ran HSE06 on three of the defect's structures and on the perfect cell, with the atoms held. Those are the states that were stable in r²SCAN or might become so, and the hybrid hasn't tested any other charge. The valence-band top is the perfect cell's highest level, moved by r²SCAN's step from its k-point to the true top, and the gap of 1.1 eV is HSE06's by our DFT code. These values leave out spin–orbit coupling, which narrows the ground state's gap by 0.03 eV.", "As the Fermi level rises through the gap, the defect's charge goes from +1 to 0. (+1/0) is shallow: no supercell had that charge, and a hydrogen-like model with a calculated band mass of 0.15 free-electron masses binds it by roughly 0.023 eV. No negative state was found to be stable in the gap.", "Counting from the valence-band top, the study from r²SCAN's energies, in the same gap, has (+1/0) shallow, about 0.023 eV from the conduction-band bottom by a hydrogen-like model.", "At a charge of +1, it has 6 Se at 2.72 to 3.31 Å and 2 Cu at 2.91 Å, where Cu had 4 Se at 2.42 Å and 1 W at 2.79 Å (of which 1 W is now 4.11 Å away and 1 Se is now 3.91 Å away), and lies 1.8 Å off the site.", "No run was made at a charge of 0, so a deeper state there isn't ruled out. No run was made at a negative charge, since the search stops where PBEsol shows no level of the defect's own for more electrons, so such a state isn't ruled out.", "The remaining notes are on the crystal's structure and ground state.", "The ground state's band edges weren't searched for again with spin–orbit coupling, so its gap with that may be too wide."], "on_the_method": {"known_error": "This sort of defect wasn't checked systematically, but donors' levels deeper than 0.1 eV were 0.3 eV from measured ones on average, and anion vacancies' 0.5 eV."}}, "run_times": {"this_property": ["Our DFT code, r²SCAN single point (16 atoms, 3×3×3 k-mesh): 7 s on 4 vCPUs (AMD EPYC).", "Our DFT code, HSE06 single point (16 atoms, 4×4×4 k-mesh): 77 s on 16 vCPUs (AMD EPYC).", "Our DFT code, r²SCAN single point with band energies (16 atoms, 4×4×4 k-mesh, bands at 4 k-points): 15 s on 4 vCPUs (AMD EPYC).", "Our DFT code, r²SCAN DFPT permittivity and Born charges with their ground state (16 atoms, 3×3×3 k-mesh): 2.1 min on 16 vCPUs (AMD EPYC).", "Our DFT code, r²SCAN DFPT Γ-point phonons with their ground state (16 atoms, 3×3×3 k-mesh): 19 min on 16 vCPUs (AMD EPYC).", "pydefect, finite-size charge corrections, 18 runs: 2 to 4 s each on 4 vCPUs (AMD EPYC), summing to 52 s.", "Its runs, timed or not, include those on the perfect crystal, and the semilocal search for the defect's structures."]}}